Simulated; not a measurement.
{"formula": "Sr6TiIr2O12", "space_group": "C2/m", "property": "band gap", "method": {"name": "HSE06, without phonons or spin–orbit coupling", "program": "dft", "known_error": "In our one test on a magnet of a 4d or 5d metal HSE06's gap was about 2 eV wider than the measured one, and in 44 magnetic insulators of 3d metals it missed by 0.7 eV on average."}, "notes": ["Whether the gap is direct is left open, since the calculated cell is nearly 3 copies of a smaller one, whose bands it folds together.", "HSE06 with spin–orbit coupling isn't set up here for magnets.", "Spin–orbit coupling, which is left out, may change this gap.", "An atomic sphere holds only a third to three quarters of a 4d or 5d ion's spin.", "The remaining notes are on the crystal's structure and ground state.", "Without a U, r²SCAN can turn an insulating oxide or halide with moments into a metal.", "The magnetic orders were compared without spin–orbit coupling, which is strong on Ir, and can change which is lowest.", "r²SCAN can give a metal moments that are too large, or that the real one lacks, and can choose the wrong order."], "caution": "Some of these results are doubtful; see the notes after them.", "structure": {"cell": {"a": 16.535, "b": 5.509, "c": 6.907, "beta": 113.51}, "sites": [["Sr", "4i", 0.1177, 0, 0.7069], ["Sr", "4i", 0.2154, 0, 0.2917], ["Sr", "4i", 0.4514, 0, 0.7074], ["Ti", "2a", 0, 0, 0], ["Ir", "4i", 0.3341, 0, 0.9997], ["O", "4e", 0.25, 0.25, 0], ["O", "4i", 0.0527, 0, 0.3171], ["O", "4i", 0.2806, 0, 0.6743], ["O", "4i", 0.3891, 0, 0.3246], ["O", "8j", 0.0822, 0.248, 0.0003]], "relaxed_in": "r²SCAN", "starting_structure": "a guess, made by putting other elements into another crystal's structure, and relaxing or resizing it with learned potentials"}, "values": {"band_gap_eV": 0.78, "gap_type": null, "least_direct_gap_eV": null, "band_gap_with_spin_orbit_eV": null, "sizes_of_the_largest_moments_within_atomic_spheres_μB": {"Ir": 0.48, "O": 0.25}}, "ground_state": {"method": "r²SCAN", "program": "dft", "energy_above_hull_meV_per_atom": 0, "band_gap_eV": 0.0, "band_gap_with_spin_orbit_eV": 0.0, "magnetic_order": "ferromagnetic"}, "notes_on_the_results": {"notes": ["HSE06's state is the lower of two that were found with the d or f orbitals filled differently, by 3 meV per atom.", "HSE06 can hold up moments and open a false gap in a compound of a 4d or 5d metal that is really a metal, as many ruthenates and molybdates are.", "The structure was relaxed as a metal's, since r²SCAN leaves it no gap.", "The remaining notes are on the crystal's structure and ground state.", "A distortion to a lower symmetry strains the crystal by up to 0.8% and shifts atoms by up to 0.03 Å, which is averaged out in the structure that is given.", "The ground state's Fermi level lies about 0.5 eV below a gap of about 0.7 eV, with 2 holes between them for every 21 atoms.", "Spin–orbit coupling takes the ground state's density of states at the Fermi level from 0.12 to 0.00 per eV per atom.", "Spin–orbit coupling takes the ground state's largest spin moment from 0.44 to 0.26 μB."]}, "run_times": {"this_property": ["HSE06 single point with band energies (21 atoms, 54 k-points, bands at 14 k-points, spin-polarised): 2.4 min on 16 vCPUs (AMD EPYC).", "PBEsol+U single point, 6 runs (21 atoms, 12 k-points, spin-polarised): 10 to 21 s each on 4 vCPUs (AMD EPYC), summing to 89 s.", "PBEsol+U search for the lowest filling of the orbitals (21 atoms, 12 k-points, spin-polarised, light settings): 2.7 min on 4 vCPUs (AMD EPYC).", "HSE06 single point with band energies, 2 runs (21 atoms, 54 k-points, spin-polarised): 29 min (bands at 8 k-points) and 35 min (bands at 14 k-points) on 16 vCPUs (AMD EPYC).", "Together these used 18 vCPU-hours."]}}